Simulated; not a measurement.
{"formula": "BiAsTe3", "space_group": "P2_1/m", "property": "electronic permittivity and Born charges", "method": {"name": "HSE06 perturbation theory, with the ions held, on the structure from r²SCAN+rVV10", "program": "dft", "known_error": "In our tests of HSE06 on 19 crystals without moments, the electronic permittivity was typically 2% from the measured one, and at worst 35% too low."}, "notes": ["Those differ slightly, which adds to the error of any difference between the runs, and can by itself fail a check.", "The structure's stability wasn't tested in HSE06.", "The remaining notes are on the crystal's structure and ground state.", "The ground state's two gaps alone don't show whether spin–orbit coupling has inverted the bands.", "Without spin–orbit coupling, the gap in r²SCAN+rVV10 of a compound of Pb, Bi or Po can be far wider than the real one, as it is in PbTe and Bi₂Te₃.", "With spin–orbit coupling a gap in r²SCAN+rVV10 is usually too narrow, unless the bands are inverted, so it needn't be nearer the real one than the gap without."], "caution": "Some of these results are doubtful; see the notes after them.", "values": {"electronic_permittivity": null, "refractive_index": null, "principal_refractive_indices": null, "birefringence": null, "reflectance_below_the_gap": null, "electronic_polarisability_Å3_per_formula_unit": null, "electronic_permittivity_tensor": null, "born_charges_e": null}, "structure": {"cell": {"a": 7.166, "b": 4.177, "c": 11.136, "beta": 99.86}, "sites": [["Bi", "2e", 0.1469, 0.25, 0.1446], ["As", "2e", 0.2701, 0.25, 0.4955], ["Te", "2e", 0.5454, 0.25, 0.3511], ["Te", "2e", 0.7371, 0.25, 0.0292], ["Te", "2e", 0.9538, 0.25, 0.6544]], "relaxed_in": "r²SCAN+rVV10", "starting_structure": "a calculated one from the Alexandria database"}, "ground_state": {"method": "r²SCAN+rVV10", "program": "dft", "energy_above_hull_meV_per_atom": 56, "magnetic_order": "none"}, "notes_on_the_results": {"notes": ["The numbers that follow are only as calculated, and are too unsure to count as results. The response to a field didn't converge with the k-points of our usual mesh, and no finer one was run.", "Electronic permittivity ε∞, with the ions held: 25.00 along b, and from 14.96 to 20.40 in the plane of a and c, with a mean of 20.12. Well below the gap and above the vibrations, the mean gives a refractive index of 4.486, and the birefringence is 1.133.", "Born charges in e, as means over directions: Bi +5.75 (principal values +1.60, +6.43 and +9.21), As +6.42 (principal values +3.03, +6.58 and +9.65), Te1 −3.78 (principal values −4.73, −4.39 and −2.23), Te2 −2.99 (principal values −4.11, −3.70 and −1.17), Te3 −5.39 (principal values −7.99, −4.98 and −3.20).", "Where the gap without exact exchange is narrow or closed, as it is here, HSE06's electronic permittivity can be far off.", "Spin–orbit coupling more than halves the gap in r²SCAN+rVV10, so these values, which leave it out, may be far off."]}, "run_times": {"this_property": ["HSE06 single point (10 atoms, 24 k-points): 18 s on 16 vCPUs (AMD EPYC).", "HSE06 DFPT permittivity and Born charges with their ground state (10 atoms, 24 k-points): 17 min on 32 vCPUs (AMD EPYC).", "r²SCAN DFPT permittivity and Born charges with their ground state (10 atoms, 24 k-points): 86 s on 16 vCPUs (AMD EPYC).", "r²SCAN DFPT permittivity and Born charges with their ground state (10 atoms, 72 k-points, 768-point k-mesh for the density and further k-points of its own for the field's response): 7.6 min on 16 vCPUs (Intel Xeon).", "Together these used 12 vCPU-hours."]}}